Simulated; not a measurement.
{"formula": "TlIrH2Cl8", "space_group": "P-1", "property": "spin–orbit splittings at the band edges", "method": {"name": "r²SCAN with spin–orbit coupling", "program": "dft", "known_error": "In our tests on 11 semiconductors with no atom heavier than tellurium, r²SCAN's split-off energies were typically 5% under the measured ones (in Carrier and Wei, arXiv:cond-mat/0403409), while its gaps are usually too narrow, and its spin splittings have had only one test against measurement (Sakano et al., arXiv:1205.3005)."}, "notes": ["The bands, and so the gap, were made self-consistent with spin–orbit coupling, with no atom moved.", "The crystal has an inversion, which with time reversal keeps every level twofold, so no band's spins are split.", "Coordinates of k are in the reciprocal axes of the conventional cell.", "The remaining notes are on the crystal's structure and ground state.", "In our tests on compounds of Rh, Ir, Pd, Pt or Au with oxygen or a halogen, the gap in r²SCAN+rVV10 was typically 30 to 50% narrower than HSE06's, which may itself be too wide."], "structure": {"cell": {"a": 5.939, "b": 6.256, "c": 7.32, "alpha": 88.79, "beta": 89.17, "gamma": 87.13}, "sites": [["Tl", "1a", 0, 0, 0], ["Ir", "1b", 0, 0, 0.5], ["H", "2i", 0.2591, 0.3151, 0.2384], ["Cl", "2i", 0.211, 0.8173, 0.2764], ["Cl", "2i", 0.2347, 0.8493, 0.7253], ["Cl", "2i", 0.2363, 0.2906, 0.4695], ["Cl", "2i", 0.2774, 0.3303, 0.0395]], "relaxed_in": "r²SCAN+rVV10", "starting_structure": "a calculated one from the Alexandria database"}, "values": {"r²SCAN_gap_without_the_coupling_eV": 1.18, "r²SCAN_gap_with_the_coupling_eV": 1.15, "valence_top_at": "zone-boundary point k = (0.5, 0.5, 0.5)", "conduction_bottom_at": "near k = (−0.2, 0.22, 0.5)", "valence_spin_splitting_meV": 0, "valence_spin_splitting_coefficient_α_eV_Å": 0, "conduction_spin_splitting_meV": 0, "conduction_spin_splitting_coefficient_α_eV_Å": 0}, "ground_state": {"method": "r²SCAN+rVV10", "program": "dft", "energy_above_hull_meV_per_atom": 41, "magnetic_order": "none"}, "notes_on_the_results": {"notes": ["Without the coupling, neither edge is a threefold level that lies clear of the other bands, so no split-off energy is given."]}, "run_times": {"this_property": ["r²SCAN single point (12 atoms, 36 k-points): 9 s on 4 vCPUs (Intel Xeon).", "r²SCAN single point (12 atoms, 144 k-points): 12 s on 16 vCPUs (Intel Xeon).", "r²SCAN single point with band energies, 2 runs (12 atoms, 36 k-points): 9 s (bands at 82 k-points) and 12 s (bands at 129 k-points) on 16 vCPUs (Intel Xeon).", "r²SCAN single point with band energies (12 atoms, 36 k-points, bands at 15 k-points): 11 s on 4 vCPUs (Intel Xeon).", "r²SCAN+SOC single point with band energies (12 atoms, 36 k-points, with a search for the band edges over many further k-points): 21 s on 16 vCPUs (Intel Xeon).", "Together these used 16 vCPU-minutes."]}}